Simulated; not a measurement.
{"formula": "Cs2MgH4", "space_group": "I4/mmm", "property": "lattice thermal conductivity", "of": {"temperature_K": 600}, "method": {"name": "the phonons' Boltzmann equation with three-phonon, four-phonon and isotope scattering, and wave-like tunnelling between branches, on forces from r²SCAN", "program": "The DFT code, phono3py 4.13 and FourPhonon 1.3, with our own scripts for the force constants", "known_error": "In our tests near 300 K, some in PBEsol, crystals that were too anharmonic for this method or had imaginary modes came out at 0.3 to 4 times the measured value."}, "notes": ["Wavevectors q are in the reciprocal axes of the conventional cell.", "The remaining notes are on the crystal's structure and ground state.", "The measured crystal that matches it was made under high pressure, and may be only metastable at normal pressure.", "The gap in r²SCAN is typically 20 to 30% too narrow, by our tests."], "caution": "Some of these results are doubtful; see the notes after them.", "values": {"conductivity_W_per_m_K": null}, "structure": {"cell": {"a": 4.291, "c": 14.844}, "sites": [["Cs", "4e", 0, 0, 0.3535], ["Mg", "2a", 0, 0, 0], ["H", "4c", 0, 0.5, 0], ["H", "4e", 0, 0, 0.1305]], "relaxed_in": "r²SCAN", "starting_structure": "a measured one, of the deuterated compound, from the Crystallography Open Database"}, "ground_state": {"method": "r²SCAN", "program": "dft", "energy_above_hull_meV_per_atom": 6, "magnetic_order": "none"}, "notes_on_the_results": {"notes": ["The conductivity isn't settled, since in displacements as large as thermal motion's at 600 K the cubic forces are 33.6% of the harmonic ones, and we trust force constants of the lattice at rest only up to 30%. The fitted force constants give no imaginary phonon.", "Its phonons' widths are on average 16.4% of their frequencies, counting none as over 100%, where we trust this perturbation theory only up to 8%. The solution itself came to 1.94 W/(m K), as a mean over directions. That and the figures below may be far off, and count as no values. In our tests, crystals that were too anharmonic mostly came out at 0.4 to 0.9 times their measured conductivities, but CuI at 4 times. The force constants were fitted to the forces in 98 randomly displaced supercells, with Born charges found by perturbation theory with r²SCAN.", "By direction, the solution came to 2.42 W/(m K) in the plane of a and b, and 0.98 along c.", "The heat capacity is 1.81 MJ/(m³ K). In displacements as large as classical thermal motion's, the cubic forces are 34% of the harmonic ones. The strongest bonds set that figure, which says little of a loosely held atom. Over all the modes, most of which carry little heat, the phonons' widths are on average 16.4% of their frequencies. Four-phonon collisions make 16% of the scattering of those that carry the heat.", "Half of the heat is carried by phonons below 42 cm⁻¹, and nine tenths below 199, in a spectrum that reaches 1149 and whose widest gap runs from 252 to 502. Half is carried by free paths of over 17 nm, in modes that hold 1.8% of the heat capacity. Half is carried by phonons that are faster than 1.8 km/s, and half by those that live longer than 8.7 ps. These medians follow whichever modes still carry the heat, so more scattering can raise them. Those figures are of the mean over directions. In the worst one, half of the heat is carried by modes that hold 0.45% of the heat capacity, and the carriers' velocities have a median component that way of 1.1 km/s, and their lifetimes a median of 12 ps. In the best, those are 1.2%, 1.6 km/s and 8.7 ps.", "By frequency, in steps of 100 cm⁻¹ from zero, the shares of the heat are 87, 3, 4, 0, 0, 1 and 2%, with 3% above 700. By branch, counted from the lowest at each wavevector, the first 6 carry 26, 30, 23, 2, 4 and 3%, and the other 15 together 13%.", "These are the 8 modes with the largest shares of the heat on this mesh of 1,690 wavevectors, each with its number of equivalent wavevectors, its frequency, speed and lifetime, and their joint share: branch 2 at q = (1/13, 0, 1/5), ×8, 18 cm⁻¹, 2.6 km/s, 24 ps, 2.2%; branch 3 at q = (1/13, 1/13, 1/5), ×8, 32 cm⁻¹, 3.3 km/s, 14 ps, 2.0%; branch 3 at q = (1/13, 0, 1/5), ×8, 21 cm⁻¹, 2.8 km/s, 16 ps, 1.9%; branch 3 at q = (2/13, 1/13, 1/5), ×16, 46 cm⁻¹, 2.8 km/s, 9.2 ps, 1.6%; branch 2 at q = (1/13, 0, 0), ×4, 17 cm⁻¹, 2.7 km/s, 23 ps, 1.5%; branch 1 at q = (1/13, 0, 0), ×4, 9 cm⁻¹, 1.6 km/s, 55 ps, 1.4%; branch 3 at q = (2/13, 1/13, 2/5), ×16, 47 cm⁻¹, 2.5 km/s, 9.2 ps, 1.3%; branch 1 at q = (2/13, 1/13, 0), ×8, 23 cm⁻¹, 2.1 km/s, 25 ps, 1.2%. The modes nearest Γ also stand for the longer waves that the mesh misses, so their shares, and those of the lowest frequencies, depend on the mesh. The four-phonon rates are sampled at random, so the lifetime and share of a mode that is scattered mostly that way can be far off.", "It would be 21% higher without four-phonon scattering, 1% higher with one isotope of each element, and 6% lower by relaxation times, which treat every collision as resisting the flow. Tunnelling between modes gives 18% of it, or 0.34 W/(m K), which is left out of the shares of the heat above. Our own correction for the longest sound waves, which phono3py's mesh samples poorly, gives 6% of the conductivity. In grains of 100 nm, whose walls scatter every phonon, it is 1.65 W/(m K), or 85% as much. That includes 0.34 W/(m K) of tunnelling, which was calculated again with the walls' scattering added to the modes' widths. Of the heat in those grains, tunnelling aside, half is carried below 46 cm⁻¹ and nine tenths below 208, and the lowest three branches carry 75%. With tunnelling, the conductivity within such a grain is 2.05 W/(m K) along a, 2.05 along b and 0.84 along c. Tunnelling isn't calculated again for the mean values without four-phonon scattering and with one isotope of each element, but is held at 0.34 W/(m K).", "By the fitted force constants, the lowest optical mode at Γ is 62 cm⁻¹, moving the atoms mostly perpendicular to c, with 100% of its kinetic energy on Cs; and the lowest mode of the waves that double the cell, at the zone-boundary point q = (0, 0, 1), is 21 cm⁻¹, moving the atoms mostly perpendicular to c, with 90% of its kinetic energy on Cs. Under 40 cm⁻¹ the fit can be off by tens of cm⁻¹, and can hide a weak instability. A mode can be low because its atoms are heavy, so these shares needn't show which atom is held most loosely.", "At 600 K its phonons are strongly damped. Heat then also shifts their frequencies, which is left out, and can change the value by a third or more. Hydrogen's zero-point motion is large, and its effect on the force constants is left out. In our test, r²SCAN gave LiH 1.5 times its measured conductivity, and NaH 3 times a pressed pellet's.", "A separate calculation of its harmonic spectrum, by frozen waves, found no imaginary mode at its own wavevectors."]}, "run_times": {"this_property": ["Drawing of randomly displaced supercells: 1 s on 4 vCPUs (AMD EPYC).", "r²SCAN single point, 90 runs: from 7 s (21 atoms, 12 k-points) to 25 s (35 atoms, 2×2×2 k-mesh) on 4 vCPUs, summing to 19 min.", "r²SCAN single point, 12 runs: from 6 s (21 atoms, 36 k-points) to 10 s (35 atoms, 3×3×3 k-mesh) on 16 vCPUs (AMD EPYC), summing to 91 s.", "r²SCAN DFPT permittivity and Born charges with their ground state (7 atoms, 64 k-points, further k-points of its own for the field's response): 14 s on 4 vCPUs (AMD EPYC).", "phono3py and FourPhonon, phonon Boltzmann transport with three-phonon scattering and randomly sampled four-phonon processes, after a fit of force constants to given forces (7 atoms, 1,690 three-phonon q-points): 3.9 min on 16 vCPUs (AMD EPYC).", "Together these used 2.7 vCPU-hours."]}}